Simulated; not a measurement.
{"formula": "Sc2IrAg", "space_group": "Fm-3m", "property": "Bader charges", "method": {"name": "r²SCAN, with Bader's analysis of the density", "program": "our DFT code", "known_error": "In our tests on over 100 crystals, our DFT code's and VASP's mean charges of an element differed by 0.01 e in the median, and by about 0.3 e at most, in perchlorates, where our DFT code's match a calculation with all the electrons."}, "notes": ["A Bader charge is not an oxidation state: in a salt it's usually smaller, and in an alloy it also counts how the atoms share the space.", "Our own script averages the atoms' charges, and gives any maximum of the density on a bond between two like atoms of a non-metal or metalloid to those atoms.", "Electrons between the atoms, as in an electride, count as an atom's unless the density has a maximum there.", "The values leave out spin–orbit coupling."], "structure": {"cell": {"a": 6.598}, "sites": [["Sc", "8c", 0.25, 0.25, 0.25], ["Ir", "4a", 0, 0, 0], ["Ag", "4b", 0.5, 0.5, 0.5]], "relaxed_in": "r²SCAN", "starting_structure": "a calculated one from the Materials Project"}, "values": {"mean_charges_e": {"Sc": 1.6, "Ir": -2.24, "Ag": -0.95}, "mean_basin_volumes_Å3": {"Sc": 10.6, "Ir": 29.0, "Ag": 21.7}}, "ground_state": {"method": "r²SCAN", "program": "our DFT code", "energy_above_hull_meV_per_atom": 14, "magnetic_order": "none"}, "run_times": {"this_property": ["Our DFT code, r²SCAN single point with Bader charges (4 atoms, 14×14×14 k-mesh): 8 s on 4 vCPUs (AMD EPYC)."]}}